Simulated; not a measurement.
{"formula": "LaHfSbO6", "space_group": "P-31c", "property": "spin–orbit splittings at the band edges", "method": {"name": "r²SCAN with spin–orbit coupling", "program": "dft", "known_error": "In our tests on 11 semiconductors with no atom heavier than tellurium, r²SCAN's split-off energies were typically 5% under the measured ones (in Carrier and Wei, arXiv:cond-mat/0403409), while its gaps are usually too narrow, and its spin splittings have had only one test against measurement (Sakano et al., arXiv:1205.3005)."}, "notes": ["The bands, and so the gap, were made self-consistent with spin–orbit coupling, with no atom moved.", "The crystal has an inversion, which with time reversal keeps every level twofold, so no band's spins are split.", "The remaining notes are on the crystal's structure and ground state.", "The gap in r²SCAN is typically 20 to 30% too narrow, by our tests."], "structure": {"cell": {"a": 5.396, "c": 10.295}, "sites": [["La", "2b", 0, 0, 0], ["Hf", "2c", "1/3", "2/3", 0.25], ["Sb", "2d", "2/3", "1/3", 0.25], ["O", "12i", 0.0134, 0.3751, 0.6424]], "relaxed_in": "r²SCAN", "starting_structure": "a calculated one from the Alexandria database"}, "values": {"r²SCAN_gap_without_the_coupling_eV": 4.36, "r²SCAN_gap_with_the_coupling_eV": 4.36, "valence_top_at": "M", "conduction_bottom_at": "Γ", "valence_spin_splitting_meV": 0, "valence_spin_splitting_coefficient_α_eV_Å": 0, "conduction_spin_splitting_meV": 0, "conduction_spin_splitting_coefficient_α_eV_Å": 0}, "ground_state": {"method": "r²SCAN", "program": "dft", "energy_above_hull_meV_per_atom": 36, "magnetic_order": "none"}, "notes_on_the_results": {"notes": ["Without the coupling, neither edge is a threefold level that lies clear of the other bands, so no split-off energy is given."]}, "run_times": {"this_property": ["r²SCAN+SOC single point with band energies (18 atoms, 48 k-points, with a search for the band edges over many further k-points): 17 s on 16 vCPUs (AMD EPYC)."]}}